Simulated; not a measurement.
{"formula": "ZnIn8Sn2", "space_group": "C2/m", "property": "orbital make-up of the electronic states", "method": {"name": "r²SCAN, with Löwdin's projections of the states", "program": "our DFT code", "known_error": "In our tests on 61 crystals, our DFT code and VASP agreed within 0.05 eV on a centre and 1 point on a share nine times in ten, but another choice of orbitals often changes a share by 10 to 60% of itself, and typically moves a centre by 0.1 eV, or by 0.3 for an early metal's d and 0.7 for a metal's p."}, "notes": ["Our DFT code projects the states on free atoms' orbitals, made orthogonal by Löwdin's method, and our own script averages over energy, so counts and shares are approximate.", "A shell's centre is the mean energy of the middle 80% of its filled states, over all its element's atoms, and its marks are the means around their 10% and 90% points. Its count includes its share of the bonds, so a formally empty shell has one too.", "In our tests against measurement (in arXiv:1505.05245 and arXiv:2007.11150), r²SCAN put the d states of Zn and Cd 1.6 to 3.2 eV too high.", "Energies are from the Fermi level, and states are counted down to −17 eV. A shell may have gaps between its marks, so its centre is a mean and needn't be a level. Weight in a distant band can pull a mark far out, and the centre too.", "Densities of states are of both spins, and are converged to about 5%, except beside narrow peaks and in dips. Those at the Fermi level are averaged over about 0.1 eV, so beside a steep edge they take in its tail.", "The rest of the states lies in shells that aren't named, such as most elements' outer s, or in no orbital, as between the atoms. Most metals' empty p shells aren't projected on, so their neighbours' counts and shares take in part of that weight.", "These states are calculated without spin–orbit coupling, which would split In 5p and Sn 5p.", "The remaining notes are on the crystal's structure and ground state.", "r²SCAN puts grey tin, the reference for Sn, about 0.1 eV per atom too far below white tin, the metal (against the real difference in Mehl et al., arXiv:2010.07168). So a metal's formation energy can be about 0.1 eV too high for each Sn atom, as our fit to measured intermetallics also finds, with a wide scatter. That changes its energy above the hull only where elemental Sn is a competing phase."], "caution": "The crystal's structure or ground state is in some doubt; see the notes after the results.", "values": {"filled_shells": {"Zn 3d": {"electrons_per_atom": 10.0, "centre_eV": -7.54, "lower_mark_eV": -7.7, "upper_mark_eV": -7.4}, "In 5s": {"electrons_per_atom": 1.4, "centre_eV": -4.58, "lower_mark_eV": -8.5, "upper_mark_eV": -1.1}, "In 5p": {"electrons_per_atom": 1.8, "centre_eV": -3.65, "lower_mark_eV": -8.3, "upper_mark_eV": -0.6}, "Sn 5s": {"electrons_per_atom": 1.5, "centre_eV": -6.58, "lower_mark_eV": -9.4, "upper_mark_eV": -2.0}, "Sn 5p": {"electrons_per_atom": 2.4, "centre_eV": -3.06, "lower_mark_eV": -7.0, "upper_mark_eV": -0.6}}, "states_at_the_fermi_level_per_eV_per_atom": 0.39, "mean_states_per_eV_per_atom_in_ranges_from_the_fermi_level": {"−1.5 to 0 eV": 0.44, "−0.3 to 0 eV": 0.42, "0 to 0.3 eV": 0.42, "0 to 1.5 eV": 0.45}, "shares_at_the_fermi_level_percent": {"In 5p": 53, "In 5s": 21, "Sn 5p": 16, "Sn 5s": 3, "the rest": 6}, "states_at_the_fermi_level_per_eV_per_atom_of_its_element": {"Zn 3d": 0.006, "In 5s": 0.11, "In 5p": 0.28, "Sn 5s": 0.073, "Sn 5p": 0.35}}, "structure": {"cell": {"a": 15.879, "b": 5.376, "c": 6.88, "beta": 105.33}, "sites": [["Zn", "2a", 0, 0, 0], ["In", "4i", 0.0851, 0, 0.4161], ["In", "4i", 0.1609, 0, 0.8877], ["In", "4i", 0.2759, 0, 0.3437], ["In", "4i", 0.4622, 0, 0.2598], ["Sn", "4i", 0.3489, 0, 0.8097]], "relaxed_in": "r²SCAN", "starting_structure": "a calculated one from the Alexandria database"}, "ground_state": {"method": "r²SCAN", "program": "our DFT code", "energy_above_hull_meV_per_atom": 85, "magnetic_order": "none"}, "notes_on_the_results": {"notes": ["Within 1.5 eV of the Fermi level the density of states, per eV and atom and averaged over about 0.1 eV, is highest (0.50) at the upper end of that range. Within 1.5 eV of the Fermi level it is lowest (0.39) at the Fermi level.", "The remaining notes are on the crystal's structure and ground state.", "Started from a learned potential's guess instead, DFT relaxes the crystal into another form, with space group C2/m and 26.29 Å³ per atom, which is 31 meV per atom lower, and which the energy above the hull doesn't count."]}, "run_times": {"this_property": ["Our DFT code, r²SCAN single point with density of states (11 atoms, 294 k-points, 1,690-point k-mesh for the density of states): 73 s on 16 vCPUs (AMD EPYC)."]}}